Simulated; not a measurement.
{"formula": "SrYCuTe2Se", "space_group": "Cmcm", "property": "dielectric response", "method": {"name": "r²SCAN perturbation theory for the field, and r²SCAN+rVV10 finite displacements for the vibrations, at 0 K", "program": "dft", "known_error": "In our tests against measurements, in r²SCAN, electronic permittivities over 5, in transition metals' compounds, were typically 16% too high (12 crystals), and static ones under 20 in those compounds were 13% off (10, mostly measured at room temperature)."}, "notes": ["In our tests on crystals that have gaps under 1.5 eV and no Pb or Bi, the electronic permittivity was up to 40% off.", "Our six compounds of Cu had electronic permittivities 15 to 38% too high.", "The indices and the reflectance, at normal incidence, hold well below the gap and above the vibrations, and the polarisability is by Clausius and Mossotti's relation. A single permittivity is a mean over directions, and the single index and the reflectance follow from the mean electronic permittivity. The principal indices are listed lowest first, and the birefringence is their spread.", "Tensors have x along a and y in the plane of a and b, and a Born tensor is that of the atom at its site's listed position, with a row for each direction of the field.", "The listed frequencies are harmonic, at Γ and transverse, with each degenerate set given once. Stability away from Γ wasn't calculated.", "The values leave out spin–orbit coupling.", "The remaining notes are on the crystal's structure and ground state.", "r²SCAN+rVV10 puts Cu's and Ag's filled d levels too high, so such a compound's gap is typically 0.6 to 1.1 eV too narrow, and can close.", "With spin–orbit coupling a gap in r²SCAN+rVV10 is usually too narrow, so it needn't be nearer the real one than the gap without."], "caution": "Some of these results are doubtful; see the notes after them.", "structure": {"cell": {"a": 4.257, "b": 14.279, "c": 10.74}, "sites": [["Sr", "4c", 0, 0.2684, 0.25], ["Y", "4a", 0, 0, 0], ["Cu", "4c", 0, 0.5256, 0.25], ["Te", "8f", 0, 0.3551, 0.5647], ["Se", "4c", 0, 0.9302, 0.25]], "relaxed_in": "r²SCAN+rVV10", "starting_structure": "a calculated one from the Open Quantum Materials Database"}, "values": {"static_permittivity": 15.2, "electronic_permittivity": 8.06, "ionic_permittivity": 7.14, "refractive_index": 2.84, "principal_refractive_indices": [2.781, 2.839, 2.894], "birefringence": 0.112, "reflectance_below_the_gap": 0.229, "electronic_polarisability_Å3_per_formula_unit": 27.3, "static_permittivity_tensor": [[15.4, 0, 0], [0, 14.0, 0], [0, 0, 16.2]], "electronic_permittivity_tensor": [[8.37, 0, 0], [0, 7.74, 0], [0, 0, 8.06]], "born_charges_e": [{"site": "Sr", "mean": 2.84, "tensor": [[2.45, 0, 0], [0, 3.36, 0], [0, 0, 2.71]]}, {"site": "Y", "mean": 3.78, "tensor": [[4.43, 0, 0], [0, 2.62, 0.59], [0, 0.3, 4.28]]}, {"site": "Cu", "mean": 0.54, "tensor": [[0.66, 0, 0], [0, 0.53, 0], [0, 0, 0.42]]}, {"site": "Te", "mean": -2.32, "tensor": [[-2.66, 0, 0], [0, -2.23, 0.26], [0, 0.43, -2.07]]}, {"site": "Se", "mean": -2.52, "tensor": [[-2.22, 0, 0], [0, -2.05, 0], [0, 0, -3.28]]}], "infrared_active_frequencies_cm-1": [53, 61, 77, 83, 97, 98, 104, 132, 136, 137, 145, 147, 176, 180, 181, 186], "permittivity_that_each_adds": [0.09, 0.0, 0.1, 0.27, 1.0, 0.07, 0.98, 0.18, 0.63, 0.78, 0.27, 1.47, 0.45, 0.45, 0.01, 0.39], "other_optical_frequencies_cm-1": [52, 57, 69, 73, 80, 85, 89, 100, 112, 121, 130, 136, 144, 151, 152, 155, 176], "highest_polar_longitudinal_frequency_cm-1": 214}, "ground_state": {"method": "r²SCAN+rVV10", "program": "dft", "energy_above_hull_meV_per_atom": 8, "magnetic_order": "none"}, "notes_on_the_results": {"notes": ["The least direct gap is only 1.27 eV in r²SCAN+rVV10, whose gaps are usually too narrow, so the electronic permittivity and the figures that grow with it may be too large. In our tests r²SCAN's ε∞ was 7% above measurement in GaAs, but 29% in Cu₂O, whose band edge has d states.", "Of the 7.14 that the ions add to the mean permittivity, 1.47 comes from the vibration at 147 cm⁻¹ (kinetic energy 56% Se, 18% Y, 12% Cu and 10% Sr), 1.00 from that at 97 cm⁻¹ (63% Sr and 20% Te) and 0.98 from that at 104 cm⁻¹ (58% Sr and 29% Te). The lowest vibration that adds 0.1 or more is at 77 cm⁻¹ (36% Y, 26% Te, 18% Se and 15% Cu), and adds 0.10. The polar vibrations' mean frequency, weighted by what each adds and taken over inverse squares, is 123 cm⁻¹. That leaves out those under 77 cm⁻¹, which together add only 0.09.", "The lowest optical vibration's kinetic energy is 72% Te and 28% Y, and the highest one's 70% Y and 22% Te.", "The structure's symmetry forbids piezoelectricity."]}, "run_times": {"this_property": ["r²SCAN+rVV10 finite-difference Γ-point phonons with their ground state (12 atoms, 80 k-points): 1.9 min on 16 vCPUs (AMD EPYC).", "r²SCAN DFPT permittivity and Born charges with their ground state (12 atoms, 80 k-points, 240-point k-mesh for the density and further k-points of its own for the field's response): 2.7 min on 16 vCPUs (AMD EPYC).", "Together these used 74 vCPU-minutes."]}}